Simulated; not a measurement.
{"series": "Guests making the same hops into vacancies of amorphous Hf₄₁Si₁₁N₄₈: hop 1, between sites of Hf", "what_changes": "the guest", "about": "These values are gathered from the members' own records, and the series may have further members that aren't given here. A pair of members is compared in the methods that have both. The methods disagree on it if two put it in opposite orders, each by more than any stated margin, and it's otherwise too close to tell if one is within that margin. Signs are counted likewise. A percentage is null where the mean size is within the margin. Agreement between methods doesn't show that they're right.", "quantities": [{"quantity": "the energy of putting the guest on that site, against both elements, in eV", "methods_and_checks": ["Plane-wave PAW DFT, on paths that a learned potential proposed, in cells of 100 to 120 atoms that learned potentials quenched. The other methods are single points on them, and PBEsol's and RPBE's are scaled to their own volumes. This sort of host hasn't been checked. In metallic glasses, changes between guests in the main method's mean activation over the host's own atom missed those in measured activation energies of diffusion by 105% of their size. Sites differ, and one guest's barriers in one host scatter by a median 60% of their mean."], "members": [{"member": "Li", "PBEsol": 1.95, "RPBE": 1.4}, {"member": "Be", "r²SCAN": 2.48, "PBEsol": 2.58, "RPBE": 2.25}, {"member": "B", "note": "With no vacancy beside it, the guest slid 1.3 Å off the site.", "r²SCAN": 3.44, "PBEsol": 3.4, "RPBE": 3.04}, {"member": "Na", "r²SCAN": 2.48, "PBEsol": 2.97, "RPBE": 2.43}, {"member": "Mg", "r²SCAN": 1.64, "PBEsol": 1.89, "RPBE": 1.53}, {"member": "Al", "r²SCAN": 2.31, "PBEsol": 2.29, "RPBE": 2.13}, {"member": "Si", "r²SCAN": 3.64, "PBEsol": 3.26, "RPBE": 3.28}, {"member": "P", "r²SCAN": 3.81, "PBEsol": 3.81, "RPBE": 3.4}, {"member": "K", "r²SCAN": 4.19, "PBEsol": 4.51, "RPBE": 4.19}, {"member": "Ti", "r²SCAN": 0.54, "PBEsol": 0.52, "RPBE": 0.47}, {"member": "V", "PBEsol": 2.09, "RPBE": 1.77}, {"member": "Cr"}, {"member": "Mn"}, {"member": "Fe"}, {"member": "Co"}, {"member": "Ni"}, {"member": "Cu", "r²SCAN": 3.1, "PBEsol": 3.27, "RPBE": 2.82}, {"member": "Zn", "r²SCAN": 3.46, "PBEsol": 3.65, "RPBE": 3.23}, {"member": "Ga", "r²SCAN": 3.87, "PBEsol": 3.78, "RPBE": 3.59}, {"member": "Ge", "r²SCAN": 4.28, "PBEsol": 4.09, "RPBE": 3.79}, {"member": "Y", "r²SCAN": -0.13, "PBEsol": -0.01, "RPBE": -0.15}, {"member": "Zr", "r²SCAN": -0.11, "PBEsol": -0.1, "RPBE": -0.14}, {"member": "Nb", "r²SCAN": 1.44, "PBEsol": 1.36, "RPBE": 1.3}, {"member": "Mo", "r²SCAN": 2.97, "PBEsol": 2.83, "RPBE": 2.72}, {"member": "Ru", "PBEsol": 3.95, "RPBE": 3.67}, {"member": "Rh", "r²SCAN": 2.89, "PBEsol": 3.14, "RPBE": 2.64}, {"member": "Pd", "r²SCAN": 3.35, "PBEsol": 3.59, "RPBE": 2.98}, {"member": "Ag", "r²SCAN": 4.3, "PBEsol": 4.53, "RPBE": 3.95}, {"member": "In", "r²SCAN": 4.38, "PBEsol": 4.48, "RPBE": 4.28}, {"member": "Sn", "r²SCAN": 4.92, "PBEsol": 4.83, "RPBE": 4.45}, {"member": "Sb", "r²SCAN": 5.35, "PBEsol": 5.13, "RPBE": 4.76}, {"member": "La", "r²SCAN": 1.09, "PBEsol": 1.22, "RPBE": 0.88}, {"member": "Ta", "r²SCAN": 1.59, "PBEsol": 1.43, "RPBE": 1.43}, {"member": "W", "r²SCAN": 3.56, "PBEsol": 3.26, "RPBE": 3.24}, {"member": "Re", "r²SCAN": 4.18, "PBEsol": 3.97, "RPBE": 3.91}, {"member": "Ir", "note": "With no vacancy beside it, the guest slid 1.5 Å off the site.", "r²SCAN": 2.68, "PBEsol": 3.22, "RPBE": 2.53}, {"member": "Pt", "r²SCAN": 3.52, "PBEsol": 3.75, "RPBE": 3.16}, {"member": "Au", "r²SCAN": 4.73, "PBEsol": 4.91, "RPBE": 4.27}, {"member": "Bi", "r²SCAN": 5.76, "PBEsol": 5.5, "RPBE": 5.16}]}, {"quantity": "the guest's binding to the vacancy, positive where they attract, in eV", "methods_and_checks": ["Plane-wave PAW DFT, on paths that a learned potential proposed, in cells of 100 to 120 atoms that learned potentials quenched. The other methods are single points on them, and PBEsol's and RPBE's are scaled to their own volumes. This sort of host hasn't been checked. In metallic glasses, changes between guests in the main method's mean activation over the host's own atom missed those in measured activation energies of diffusion by 105% of their size. Sites differ, and one guest's barriers in one host scatter by a median 60% of their mean."], "members": [{"member": "Li", "note": "The guest's places with and without the vacancy are 1.8 Å apart, so the difference between two sites would count as binding."}, {"member": "Be", "note": "The guest's places with and without the vacancy are 1.9 Å apart, so the difference between two sites would count as binding."}, {"member": "B", "note": "The guest's places with and without the vacancy are 2.6 Å apart, so the difference between two sites would count as binding."}, {"member": "Na", "r²SCAN": 0.42, "PBEsol": 0.57, "RPBE": 0.55}, {"member": "Mg", "note": "The guest's places with and without the vacancy are 1.8 Å apart, so the difference between two sites might count as binding."}, {"member": "Al", "note": "The guest's places with and without the vacancy are 1.9 Å apart, so the difference between two sites would count as binding."}, {"member": "Si", "note": "The guest's places with and without the vacancy are 1.4 Å apart, so the difference between two sites might count as binding."}, {"member": "P", "note": "The guest's places with and without the vacancy are 1.6 Å apart, so the difference between two sites might count as binding."}, {"member": "K", "r²SCAN": 1.65, "PBEsol": 1.79, "RPBE": 1.65}, {"member": "Ti", "r²SCAN": -0.53, "PBEsol": -0.49, "RPBE": -0.45}, {"member": "V", "r²SCAN": -0.58, "PBEsol": -0.74, "RPBE": -0.6}, {"member": "Cr"}, {"member": "Mn"}, {"member": "Fe"}, {"member": "Co"}, {"member": "Ni"}, {"member": "Cu", "note": "The guest's places with and without the vacancy are 1.7 Å apart, so the difference between two sites might count as binding."}, {"member": "Zn", "note": "The guest's places with and without the vacancy are 1.9 Å apart, so the difference between two sites would count as binding."}, {"member": "Ga", "note": "The guest's places with and without the vacancy are 2.0 Å apart, so the difference between two sites would count as binding."}, {"member": "Ge", "note": "The guest's places with and without the vacancy are 1.1 Å apart, so the difference between two sites might count as binding."}, {"member": "Y", "r²SCAN": 0.81, "PBEsol": 0.76, "RPBE": 0.67}, {"member": "Zr", "r²SCAN": 0.0, "PBEsol": -0.01, "RPBE": -0.03}, {"member": "Nb", "note": "Its record lists a doubt.", "r²SCAN": -0.57, "PBEsol": -0.46, "RPBE": -0.54}, {"member": "Mo", "note": "Its record lists a doubt.", "r²SCAN": -0.72, "PBEsol": -0.56, "RPBE": -0.63}, {"member": "Ru", "note": "The guest's places with and without the vacancy are 1.5 Å apart, so the difference between two sites might count as binding."}, {"member": "Rh", "note": "The guest's places with and without the vacancy are 1.8 Å apart, so the difference between two sites might count as binding."}, {"member": "Pd", "note": "The guest's places with and without the vacancy are 1.2 Å apart, so the difference between two sites might count as binding."}, {"member": "Ag", "note": "Its record lists a doubt.", "r²SCAN": -0.05, "PBEsol": 0.01, "RPBE": 0.09}, {"member": "In", "note": "Its record lists a doubt.", "r²SCAN": 0.43, "PBEsol": 0.48, "RPBE": 0.46}, {"member": "Sn", "note": "Its record lists a doubt.", "r²SCAN": 0.82, "PBEsol": 0.87, "RPBE": 0.82}, {"member": "Sb", "note": "Its record lists a doubt.", "r²SCAN": 0.64, "PBEsol": 0.72, "RPBE": 0.6}, {"member": "La", "note": "Its record lists a doubt.", "r²SCAN": 1.73, "PBEsol": 1.76, "RPBE": 1.47}, {"member": "Ta", "note": "Its record lists a doubt.", "r²SCAN": -0.44, "PBEsol": -0.35, "RPBE": -0.39}, {"member": "W", "note": "Its record lists a doubt.", "r²SCAN": -0.67, "PBEsol": -0.47, "RPBE": -0.58}, {"member": "Re", "note": "Its record lists a doubt.", "r²SCAN": -0.74, "PBEsol": -0.65, "RPBE": -0.67}, {"member": "Ir", "note": "The guest's places with and without the vacancy are 1.8 Å apart, so the difference between two sites might count as binding."}, {"member": "Pt", "note": "The guest's places with and without the vacancy are 1.7 Å apart, so the difference between two sites might count as binding."}, {"member": "Au", "note": "Its record lists a doubt.", "r²SCAN": 0.08, "PBEsol": 0.19, "RPBE": 0.24}, {"member": "Bi", "r²SCAN": 1.08, "PBEsol": 1.13, "RPBE": 0.96}]}, {"quantity": "the hop's barrier, in eV", "methods_and_checks": ["Plane-wave PAW DFT, on paths that a learned potential proposed, in cells of 100 to 120 atoms that learned potentials quenched. The other methods are single points on them, and PBEsol's and RPBE's are scaled to their own volumes. This sort of host hasn't been checked. In metallic glasses, changes between guests in the main method's mean activation over the host's own atom missed those in measured activation energies of diffusion by 105% of their size. Sites differ, and one guest's barriers in one host scatter by a median 60% of their mean."], "members": [{"member": "Li", "note": "From both sites the guest relaxed to within 1 Å of one place, so it makes no hop between them."}, {"member": "Be", "note": "From both sites the guest relaxed to within 1 Å of one place, so it makes no hop between them."}, {"member": "B", "note": "From both sites the guest relaxed to within 1 Å of one place, so it makes no hop between them."}, {"member": "Na", "note": "From both sites the guest relaxed to within 1 Å of one place, so it makes no hop between them."}, {"member": "Mg", "note": "From both sites the guest relaxed to within 1 Å of one place, so it makes no hop between them."}, {"member": "Al", "note": "From both sites the guest relaxed to within 1 Å of one place, so it makes no hop between them."}, {"member": "Si", "note": "Its record lists a doubt.", "r²SCAN": 0.18, "PBEsol": 0.16, "RPBE": 0.23}, {"member": "P", "note": "Its record lists a doubt.", "r²SCAN": 1.49, "PBEsol": 1.1, "RPBE": 1.5}, {"member": "K", "note": "From both sites the guest relaxed to within 1 Å of one place, so it makes no hop between them."}, {"member": "Ti", "r²SCAN": 0.5, "PBEsol": 0.53, "RPBE": 0.56}, {"member": "V", "r²SCAN": 0.38, "PBEsol": 0.41, "RPBE": 0.36}, {"member": "Cr"}, {"member": "Mn"}, {"member": "Fe"}, {"member": "Co"}, {"member": "Ni"}, {"member": "Cu", "note": "Its record lists a doubt.", "r²SCAN": 0.5, "PBEsol": 0.46, "RPBE": 0.61}, {"member": "Zn", "note": "From both sites the guest relaxed to within 1 Å of one place, so it makes no hop between them."}, {"member": "Ga", "note": "Its record lists a doubt.", "r²SCAN": 0.35, "PBEsol": 0.3, "RPBE": 0.34}, {"member": "Ge", "note": "Its record lists a doubt.", "r²SCAN": 0.64, "PBEsol": 0.61, "RPBE": 0.66}, {"member": "Y", "r²SCAN": 1.09, "PBEsol": 1.07, "RPBE": 0.99}, {"member": "Zr", "r²SCAN": 1.26, "PBEsol": 1.24, "RPBE": 1.2}, {"member": "Nb", "note": "Its record lists a doubt.", "r²SCAN": 1.39, "PBEsol": 1.52, "RPBE": 1.37}, {"member": "Mo", "note": "Its record lists a doubt.", "r²SCAN": 1.33, "PBEsol": 1.66, "RPBE": 1.45}, {"member": "Ru", "note": "Its record lists a doubt.", "r²SCAN": 1.84, "PBEsol": 1.45, "RPBE": 2.01}, {"member": "Rh", "note": "Its record lists a doubt.", "r²SCAN": 1.87, "PBEsol": 1.54, "RPBE": 1.88}, {"member": "Pd", "note": "Its record lists a doubt.", "r²SCAN": 1.46, "PBEsol": 1.37, "RPBE": 1.5}, {"member": "Ag", "note": "Its record lists a doubt.", "r²SCAN": 0.31, "PBEsol": 0.36, "RPBE": 0.41}, {"member": "In", "note": "Its record lists a doubt.", "r²SCAN": 0.26, "PBEsol": 0.19, "RPBE": 0.39}, {"member": "Sn", "note": "Its record lists a doubt.", "r²SCAN": 0.72, "PBEsol": 0.67, "RPBE": 0.83}, {"member": "Sb", "note": "Its record lists a doubt.", "r²SCAN": 1.11, "PBEsol": 0.97, "RPBE": 1.1}, {"member": "La", "note": "Its record lists a doubt.", "PBEsol": 1.16, "RPBE": 1.24}, {"member": "Hf", "r²SCAN": 1.19, "PBEsol": 1.19, "RPBE": 1.15}, {"member": "Ta", "note": "Its record lists a doubt.", "r²SCAN": 1.34, "PBEsol": 1.5, "RPBE": 1.35}, {"member": "W", "note": "Its record lists a doubt.", "r²SCAN": 1.51, "PBEsol": 1.74, "RPBE": 1.53}, {"member": "Re", "note": "Its record lists a doubt.", "r²SCAN": 1.48, "PBEsol": 1.47, "RPBE": 1.46}, {"member": "Ir", "note": "Its record lists a doubt.", "r²SCAN": 2.15, "PBEsol": 1.71, "RPBE": 2.3}, {"member": "Pt", "note": "Its record lists a doubt.", "r²SCAN": 2.09, "PBEsol": 1.85, "RPBE": 2.15}, {"member": "Au", "note": "Its record lists a doubt.", "r²SCAN": 0.82, "PBEsol": 0.8, "RPBE": 0.94}, {"member": "Bi", "r²SCAN": 1.23, "PBEsol": 1.12, "RPBE": 1.2}]}, {"quantity": "the energy of forming the vacancy beside the guest and making the hop, over that for the host's own atom, in eV", "methods_and_checks": ["Plane-wave PAW DFT, on paths that a learned potential proposed, in cells of 100 to 120 atoms that learned potentials quenched. The other methods are single points on them, and PBEsol's and RPBE's are scaled to their own volumes. This sort of host hasn't been checked. In metallic glasses, changes between guests in the main method's mean activation over the host's own atom missed those in measured activation energies of diffusion by 105% of their size. Sites differ, and one guest's barriers in one host scatter by a median 60% of their mean."], "members": [{"member": "Li", "note": "From both sites the guest relaxed to within 1 Å of one place, so it makes no hop between them."}, {"member": "Be", "note": "From both sites the guest relaxed to within 1 Å of one place, so it makes no hop between them."}, {"member": "B", "note": "From both sites the guest relaxed to within 1 Å of one place, so it makes no hop between them."}, {"member": "Na", "note": "From both sites the guest relaxed to within 1 Å of one place, so it makes no hop between them."}, {"member": "Mg", "note": "From both sites the guest relaxed to within 1 Å of one place, so it makes no hop between them."}, {"member": "Al", "note": "From both sites the guest relaxed to within 1 Å of one place, so it makes no hop between them."}, {"member": "Si", "note": "The guest's places with and without the vacancy are 1.4 Å apart, so the difference between two sites might count as binding."}, {"member": "P", "note": "The guest's places with and without the vacancy are 1.6 Å apart, so the difference between two sites might count as binding."}, {"member": "K", "note": "From both sites the guest relaxed to within 1 Å of one place, so it makes no hop between them."}, {"member": "Ti", "r²SCAN": -0.17, "PBEsol": -0.17, "RPBE": -0.14}, {"member": "V", "r²SCAN": -0.23, "PBEsol": -0.04, "RPBE": -0.19}, {"member": "Cr"}, {"member": "Mn"}, {"member": "Fe"}, {"member": "Co"}, {"member": "Ni"}, {"member": "Cu", "note": "The guest's places with and without the vacancy are 1.7 Å apart, so the difference between two sites might count as binding."}, {"member": "Zn", "note": "From both sites the guest relaxed to within 1 Å of one place, so it makes no hop between them."}, {"member": "Ga", "note": "The guest's places with and without the vacancy are 2.0 Å apart, so the difference between two sites would count as binding."}, {"member": "Ge", "note": "The guest's places with and without the vacancy are 1.1 Å apart, so the difference between two sites might count as binding."}, {"member": "Y", "r²SCAN": -0.91, "PBEsol": -0.88, "RPBE": -0.83}, {"member": "Zr", "r²SCAN": 0.07, "PBEsol": 0.06, "RPBE": 0.08}, {"member": "Nb", "note": "Its record lists a doubt.", "r²SCAN": 0.77, "PBEsol": 0.79, "RPBE": 0.77}, {"member": "Mo", "note": "Its record lists a doubt.", "r²SCAN": 0.85, "PBEsol": 1.03, "RPBE": 0.93}, {"member": "Ru", "note": "The guest's places with and without the vacancy are 1.5 Å apart, so the difference between two sites might count as binding."}, {"member": "Rh", "note": "The guest's places with and without the vacancy are 1.8 Å apart, so the difference between two sites might count as binding."}, {"member": "Pd", "note": "The guest's places with and without the vacancy are 1.2 Å apart, so the difference between two sites might count as binding."}, {"member": "Ag", "note": "Its record lists a doubt.", "r²SCAN": -0.84, "PBEsol": -0.84, "RPBE": -0.83}, {"member": "In", "note": "Its record lists a doubt.", "r²SCAN": -1.36, "PBEsol": -1.48, "RPBE": -1.22}, {"member": "Sn", "note": "Its record lists a doubt.", "r²SCAN": -1.29, "PBEsol": -1.38, "RPBE": -1.13}, {"member": "Sb", "note": "Its record lists a doubt.", "r²SCAN": -0.73, "PBEsol": -0.94, "RPBE": -0.64}, {"member": "La", "note": "Its record lists a doubt.", "PBEsol": -1.79, "RPBE": -1.38}, {"member": "Ta", "note": "Its record lists a doubt.", "r²SCAN": 0.58, "PBEsol": 0.66, "RPBE": 0.6}, {"member": "W", "note": "Its record lists a doubt.", "r²SCAN": 0.98, "PBEsol": 1.01, "RPBE": 0.97}, {"member": "Re", "note": "Its record lists a doubt.", "r²SCAN": 1.03, "PBEsol": 0.93, "RPBE": 0.98}, {"member": "Ir", "note": "The guest's places with and without the vacancy are 1.8 Å apart, so the difference between two sites might count as binding."}, {"member": "Pt", "note": "The guest's places with and without the vacancy are 1.7 Å apart, so the difference between two sites might count as binding."}, {"member": "Au", "note": "Its record lists a doubt.", "r²SCAN": -0.45, "PBEsol": -0.59, "RPBE": -0.45}, {"member": "Bi", "r²SCAN": -1.04, "PBEsol": -1.21, "RPBE": -0.91}]}]}